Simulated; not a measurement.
{"formula": "TlSb(CO3)2", "space_group": "C2/c", "property": "effective masses", "method": {"name": "r²SCAN+rVV10 without spin–orbit coupling or phonons, as the bare bands' conductivity masses, averaged over each edge's carriers at 300 K", "program": "The DFT code and BoltzTraP2 26.3.1", "known_error": "Without spin–orbit coupling, masses in compounds of Tl, Pb, Bi, Po or At can be far off, and in our tests on two lead chalcogenides were about four times the measured ones or more."}, "notes": ["A carrier's mass is the harmonic mean over directions.", "The distance to the next band is the least at one k-point, among the states within 0.1 eV of the edge.", "Spin–orbit coupling on its heavy atoms can change the masses markedly.", "Coordinates of k are in the reciprocal axes of the conventional cell.", "The remaining notes are on the crystal's structure and ground state.", "The gap in r²SCAN+rVV10 is typically 20 to 30% too narrow, by our tests.", "With spin–orbit coupling a gap in r²SCAN+rVV10 is usually too narrow, so it needn't be nearer the real one than the gap without."], "caution": "The crystal's structure or ground state is in some doubt; see the notes after the results.", "values": {"electron_mass_mₑ": 0.82, "electron_masses_by_direction_mₑ": {"at 2° from c": 0.39, "at 2° from the normal to the bc plane": 1.6, "along b": 1.9}, "electron_density_of_states_mass_mₑ": 1.0, "effective_density_of_conduction_states_at_300_K_per_cm3": 2.7e+19, "conduction_bottom_at": "zone-boundary point k = (1, 0, 0)", "distance_to_the_next_conduction_band_eV": 0.69, "hole_mass_mₑ": 1.6, "hole_masses_by_direction_mₑ": {"at 5° from [101]": 0.83, "along b": 2.4, "at 15° from [10−1]": 4.2}, "hole_density_of_states_mass_mₑ": 3.3, "effective_density_of_valence_states_at_300_K_per_cm3": 1.5e+20, "valence_top_at": "near k = (0.84, 0, −0.61)", "distance_to_the_next_valence_band_eV": 0.0}, "structure": {"cell": {"a": 10.645, "b": 8.009, "c": 7.811, "beta": 120.03}, "sites": [["Tl", "4e", 0, 0.0446, 0.25], ["Sb", "4e", 0, 0.5747, 0.25], ["C", "8f", 0.2119, 0.3831, 0.2958], ["O", "8f", 0.0774, 0.3853, 0.1375], ["O", "8f", 0.1857, 0.1927, 0.6987], ["O", "8f", 0.2182, 0.4722, 0.4394]], "relaxed_in": "r²SCAN+rVV10", "starting_structure": "a calculated one from the Alexandria database"}, "ground_state": {"method": "r²SCAN+rVV10", "program": "dft", "energy_above_hull_meV_per_atom": 37, "magnetic_order": "none"}, "notes_on_the_results": {"notes": ["The remaining notes are on the crystal's structure and ground state.", "The crystal's relaxation moved far from the starting structure.", "The crystal's strongest bonds, judged by their lengths, formed chains before its relaxation, and now form a three-dimensional network."]}, "run_times": {"this_property": ["r²SCAN+rVV10 single point with band energies, 6 runs (20 atoms, 36 k-points): from 11 s (bands at 59 k-points) to 34 s (bands at 320 k-points) on 16 vCPUs (Intel Xeon), summing to 2.1 min.", "r²SCAN+rVV10 single point with band energies (20 atoms, 36 k-points, bands at 1 k-point): 8 s on 4 vCPUs (Intel Xeon).", "BoltzTraP2, band interpolation and Boltzmann transport (20 atoms, 4 bands, 700 irreducible k-points): 25 s on 4 vCPUs (Intel Xeon).", "Together these used 36 vCPU-minutes."]}}